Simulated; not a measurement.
{"material": "amorphous SiO₂/largely crystalline HfO₂ with an oxide layer of 75% Sm and 25% Rb", "family": "dipole layers between amorphous silica and largely crystalline hafnia", "design": {"dopant": "Rb", "codopant": "Sm", "share": 75}, "added_cations_1e14_per_cm2": {"Rb": 1.81, "Sm": 5.44}, "method": "Learned potentials made this structure. NEP89 quenched the two films, and PET-MAD relaxed them, and then, with every mass set to 25 u, melted the middle of the stack at 5000 K, held it at 3200 K for 4.5 ps, cooled it to 1400 K in 9 ps and then to 100 K, and relaxed it. r²SCAN in our DFT code at 500 eV (PAW, Γ point, dipole correction) then relaxed it for up to 12 steps, towards 0.12 eV/Å. Atoms tagged 0 stayed where the potentials put them, and those tagged 2 moved as one body. The undoped stacks' and crystalline oxides' values were calculated beforehand in our DFT code, with the same PAW files. A threshold shift is the vacuum step of a blank, which is the same stack with a layer of HfO₂, less this stack's. The learned potential is poor for open 4f shells, so it melted Y in place of Sm, and only the DFT relaxation tells the two apart. There Sm is trivalent, with its 4f electrons held in the core, so their levels are left out of the gap.", "check_against_measurements": "This method missed its check: for six elements, differences between mean shifts were 0.32 V off, where 0.25 was allowed and predicting no change gives 0.44. That supports a large change's direction, and not its size. The other quantities are unchecked. No measured shift was compared for Rb. No measured shift was compared for Sm.", "limits": "There is no silicon channel, gate metal or fixed charge, and the layer was put at the interface by hand. The potentials have no explicit long-range electrostatics. PET-MAD's energies favour large dipoles more than r²SCAN's do, so it probably exaggerates differences between layers. The slab's free faces can set its gap. The melt's height is fixed by an assumed volume for each oxide, which the added thickness mostly repeats.", "note": "This is one small glass. Its step scatters from glass to glass by 0.6 to 1.2 V, depending on the layer, so only the mean of many is a prediction. A state's shares are as our DFT code divides it among the atoms, and another division would give other shares.", "caution": "Some of these results are doubtful; see the notes after them.", "zero_of_the_shifts": "The blank only adds HfO₂ to HfO₂, which should shift nothing, yet its vacuum step lies 0.26 ± 0.05 V from that of the stack with no layer, for an unknown cause. So the zero of these shifts is unsure by about that much, and those from the blank were mostly more negative than the measured ones.", "threshold_shift_of_all_cells_V": {"mean": -0.799, "standard_error": 0.088, "cells": 126, "mean_from_the_stack_with_no_layer": -0.53}, "r2SCAN": {"vacuum_step_hafnia_less_silica_eV": -1.581, "slab_gap_eV": 3.771, "highest_filled_state_shares": {"O": 0.94, "Si": 0.0, "Hf": 0.01, "Rb": 0.01, "Sm": 0.04}, "lowest_empty_state_shares": {"O": 0.43, "Si": 0.0, "Hf": 0.54, "Rb": 0.0, "Sm": 0.02}, "threshold_shift_V": 0.565, "largest_force_left_eV_per_angstrom": 0.085, "dopants": {"Rb": {"effective_coordination_number": 4.88, "oxygen_bond_angstrom": 2.936, "share_of_its_oxygens_on_Si": 0.45, "share_of_its_oxygens_on_Hf": 0.45}, "Sm": {"effective_coordination_number": 5.33, "oxygen_bond_angstrom": 2.34, "share_of_its_oxygens_on_Si": 0.27, "share_of_its_oxygens_on_Hf": 0.69}}, "Si_O_Si_bridges": 46, "oxygens_on_one_Si": 5, "O_O_bonds": 0}, "structure_from_the_learned_potentials": {"cell_angstrom": [10.5, 10.5, 30.0], "elements": "O Si O O O Si Si Si Si O O Si O O O O Si O O O O O O Si O Si O O O O O Si O O O O Si O O Si O O Si O Si Si O O O Si Si Si Si O Si Si O Si O O O Si Si O O O O O O O O O O Hf O O O Hf Hf Hf O O O Hf O O O O Hf Hf Hf Hf O Hf Hf O O O O O Hf Hf O O O Hf Hf Hf O O O O O O O Hf O O O O O O O Hf O O Hf Hf Hf O O Hf O O O O Hf O O O O O O Hf O O O Rb Sm O O O Sm O Sm Sm O O O Rb Sm Sm", "tags": "100111011111110000011000110101110111101010111000010100011101000001110001222211122121211111112122112221212221222211121112211212122111221122112212111111111111111111", "positions_angstrom": [[4.632, 10.102, 12.248], [4.524, 10.298, 6.145], [1.972, 4.996, 6.691], [3.327, 0.145, 10.098], [1.9, 4.125, 11.034], [2.449, 2.058, 13.959], [3.104, 3.962, 7.261], [9.734, 6.612, 12.376], [5.534, 8.923, 11.565], [1.062, 8.371, 10.516], [4.877, 5.448, 13.042], [1.436, 8.567, 12.079], [3.216, 1.682, 12.55], [7.755, 2.962, 10.579], [4.598, 0.019, 7.783], [3.506, 0.895, 5.482], [0.924, 6.164, 7.156], [7.426, 4.479, 6.538], [9.435, 8.549, 8.855], [10.479, 5.191, 12.614], [7.135, 9.059, 11.894], [1.912, 10.171, 7.087], [0.801, 6.593, 8.725], [9.848, 1.529, 6.489], [0.178, 7.883, 12.907], [5.603, 4.582, 11.933], [3.828, 8.836, 5.921], [8.821, 2.785, 13.142], [4.62, 3.964, 6.594], [1.394, 3.257, 13.544], [3.526, 6.158, 10.802], [10.437, 7.571, 9.683], [3.237, 8.404, 8.44], [7.062, 1.077, 12.057], [3.457, 2.377, 15.17], [2.506, 5.613, 13.159], [3.238, 0.278, 11.737], [7.57, 10.186, 7.738], [6.472, 3.53, 12.85], [2.565, 8.672, 6.965], [9.094, 10.299, 12.978], [9.697, 3.078, 6.896], [7.62, 2.584, 12.133], [5.12, 7.561, 12.214], [3.756, 6.579, 12.392], [2.15, 1.126, 6.365], [9.974, 0.565, 7.802], [9.91, 5.659, 6.772], [6.497, 2.114, 7.125], [3.291, 4.632, 10.333], [7.138, 0.727, 6.555], [8.106, 10.366, 11.714], [8.919, 4.444, 7.244], [8.658, 4.427, 8.862], [4.135, 9.626, 9.068], [7.333, 4.298, 9.779], [5.358, 9.028, 9.94], [1.474, 4.548, 12.564], [6.092, 4.233, 8.74], [2.78, 7.918, 12.657], [2.488, 2.455, 7.261], [8.942, 10.105, 8.62], [6.124, 3.7, 7.197], [1.508, 7.546, 6.482], [8.492, 1.073, 5.71], [6.752, 5.274, 10.952], [8.686, 0.059, 10.193], [9.519, 6.788, 10.772], [3.309, 4.565, 8.726], [6.03, 0.002, 5.609], [0.724, 1.404, 5.632], [4.544, 3.791, 10.98], [3.639, 2.704, 22.7], [5.389, 3.821, 22.981], [0.142, 5.231, 22.5], [5.383, 5.192, 24.45], [6.314, 9.151, 15.432], [10.474, 4.948, 20.162], [7.238, 2.517, 20.092], [7.142, 1.238, 24.091], [7.14, 10.481, 22.509], [4.562, 6.605, 16.748], [1.888, 10.442, 24.463], [3.632, 3.492, 19.939], [7.137, 7.955, 22.692], [5.385, 6.746, 20.884], [2.755, 1.467, 19.777], [8.258, 6.76, 16.018], [5.229, 4.922, 17.36], [4.014, 10.322, 19.812], [3.423, 7.043, 20.432], [9.488, 3.184, 17.569], [3.628, 5.232, 22.5], [0.112, 9.994, 17.28], [8.893, 3.82, 22.984], [8.886, 5.194, 24.451], [8.547, 1.078, 20.336], [4.407, 0.091, 17.877], [8.895, 10.442, 24.461], [5.39, 10.443, 24.464], [5.387, 9.073, 22.991], [6.999, 5.82, 20.545], [3.636, 10.48, 22.507], [8.92, 9.014, 20.943], [0.142, 2.705, 22.702], [3.633, 6.483, 24.085], [1.89, 3.822, 22.988], [0.157, 8.308, 20.135], [0.141, 10.482, 22.503], [0.136, 7.956, 22.695], [5.393, 2.385, 24.511], [1.882, 7.635, 24.515], [8.608, 4.019, 20.852], [0.309, 10.186, 19.32], [10.158, 8.06, 18.12], [3.641, 1.235, 24.091], [1.255, 6.539, 20.132], [9.748, 5.171, 18.134], [8.936, 6.556, 20.172], [1.892, 2.384, 24.518], [5.387, 7.632, 24.513], [2.015, 8.91, 20.9], [5.604, 3.826, 20.731], [7.134, 6.485, 24.08], [7.248, 8.617, 18.616], [7.132, 5.231, 22.496], [7.252, 9.914, 20.241], [8.888, 9.073, 22.987], [0.142, 1.234, 24.091], [0.1, 3.101, 19.29], [9.385, 9.954, 15.691], [8.523, 6.869, 17.935], [7.144, 2.706, 22.697], [8.883, 7.635, 24.512], [5.445, 9.307, 20.92], [5.864, 1.047, 19.939], [1.885, 9.073, 22.988], [3.635, 7.956, 22.701], [1.823, 3.847, 20.898], [6.801, 5.644, 18.533], [1.886, 5.193, 24.462], [8.891, 2.385, 24.518], [0.2, 1.549, 17.107], [0.136, 6.487, 24.085], [1.47, 0.946, 14.581], [1.794, 10.138, 12.179], [6.287, 4.317, 15.884], [2.041, 7.169, 15.54], [2.792, 1.367, 16.997], [7.679, 2.822, 18.231], [3.655, 5.382, 19.341], [3.819, 8.376, 19.082], [8.088, 8.58, 14.512], [4.04, 3.246, 17.996], [0.501, 1.402, 20.536], [5.352, 8.592, 17.229], [8.422, 6.598, 13.292], [9.28, 3.404, 15.631], [1.929, 9.815, 16.825], [5.881, 1.344, 14.765], [9.913, 1.383, 14.515], [7.922, 4.768, 14.62]]}, "structure_after_r2SCAN": {"cell_angstrom": [10.5, 10.5, 30.0], "elements": "O Si O O O Si Si Si Si O O Si O O O O Si O O O O O O Si O Si O O O O O Si O O O O Si O O Si O O Si O Si Si O O O Si Si Si Si O Si Si O Si O O O Si Si O O O O O O O O O O Hf O O O Hf Hf Hf O O O Hf O O O O Hf Hf Hf Hf O Hf Hf O O O O O Hf Hf O O O Hf Hf Hf O O O O O O O Hf O O O O O O O Hf O O Hf Hf Hf O O Hf O O O O Hf O O O O O O Hf O O O Rb Sm O O O Sm O Sm Sm O O O Rb Sm Sm", "tags": "100111011111110000011000110101110111101010111000010100011101000001110001222211122121211111112122112221212221222211121112211212122111221122112212111111111111111111", "positions_angstrom": [[4.658, 10.007, 12.238], [4.524, 10.298, 6.145], [1.972, 4.996, 6.691], [3.322, 0.109, 10.111], [1.94, 4.034, 11.005], [2.716, 2.095, 13.925], [3.104, 3.962, 7.261], [9.802, 6.503, 12.313], [5.562, 8.852, 11.525], [1.062, 8.384, 10.534], [4.914, 5.388, 13.039], [1.472, 8.514, 12.099], [3.346, 1.663, 12.478], [7.691, 2.864, 10.515], [4.598, 0.019, 7.783], [3.506, 0.895, 5.482], [0.924, 6.164, 7.156], [7.426, 4.479, 6.538], [9.435, 8.549, 8.855], [10.529, 5.075, 12.587], [7.174, 8.981, 11.823], [1.912, 10.171, 7.087], [0.801, 6.593, 8.725], [9.848, 1.529, 6.489], [0.219, 7.768, 12.895], [5.652, 4.52, 11.941], [3.828, 8.836, 5.921], [8.899, 2.674, 13.015], [4.62, 3.964, 6.594], [1.486, 3.134, 13.503], [3.516, 6.11, 10.795], [10.456, 7.582, 9.672], [3.237, 8.404, 8.44], [7.086, 0.976, 12.08], [3.717, 2.538, 15.086], [2.546, 5.515, 13.139], [3.285, 0.22, 11.748], [7.57, 10.186, 7.738], [6.518, 3.438, 12.828], [2.565, 8.672, 6.965], [9.21, 10.18, 12.833], [9.697, 3.078, 6.896], [7.635, 2.485, 12.075], [5.154, 7.48, 12.151], [3.791, 6.513, 12.379], [2.15, 1.126, 6.365], [9.974, 0.565, 7.802], [9.91, 5.659, 6.772], [6.497, 2.114, 7.125], [3.325, 4.585, 10.323], [7.138, 0.727, 6.555], [8.131, 10.296, 11.66], [8.919, 4.444, 7.244], [8.658, 4.427, 8.862], [4.135, 9.626, 9.068], [7.336, 4.252, 9.767], [5.372, 9.009, 9.908], [1.529, 4.447, 12.53], [6.092, 4.233, 8.74], [2.809, 7.84, 12.656], [2.488, 2.455, 7.261], [8.942, 10.105, 8.62], [6.124, 3.7, 7.197], [1.508, 7.546, 6.482], [8.492, 1.073, 5.71], [6.805, 5.214, 10.972], [8.685, 0.08, 10.161], [9.575, 6.725, 10.729], [3.309, 4.565, 8.726], [6.03, 0.002, 5.609], [0.724, 1.404, 5.632], [4.585, 3.76, 10.971], [3.849, 2.357, 22.6], [5.599, 3.474, 22.882], [0.352, 4.884, 22.4], [5.592, 4.844, 24.351], [6.382, 9.044, 15.244], [10.668, 4.646, 20.042], [7.462, 2.172, 19.961], [7.352, 0.89, 23.991], [7.35, 10.134, 22.409], [4.674, 6.226, 16.58], [2.098, 10.094, 24.363], [3.842, 3.194, 19.858], [7.346, 7.608, 22.592], [5.594, 6.416, 20.799], [3.021, 1.152, 19.68], [8.358, 6.586, 15.939], [5.384, 4.597, 17.256], [4.27, 10.028, 19.649], [3.63, 6.751, 20.342], [9.713, 2.89, 17.454], [3.837, 4.884, 22.4], [0.29, 9.676, 17.157], [9.103, 3.472, 22.884], [9.096, 4.847, 24.352], [8.756, 0.74, 20.218], [4.587, -0.209, 17.724], [9.104, 10.095, 24.361], [5.6, 10.095, 24.364], [5.597, 8.725, 22.892], [7.181, 5.46, 20.439], [3.846, 10.133, 22.408], [9.133, 8.68, 20.841], [0.352, 2.357, 22.602], [3.843, 6.136, 23.985], [2.1, 3.475, 22.888], [0.356, 7.981, 20.011], [0.351, 10.135, 22.404], [0.345, 7.609, 22.595], [5.603, 2.037, 24.411], [2.092, 7.288, 24.415], [8.824, 3.657, 20.741], [0.544, 9.827, 19.194], [10.34, 7.738, 17.991], [3.85, 0.888, 23.991], [1.457, 6.208, 19.975], [9.909, 4.879, 18.004], [9.118, 6.223, 20.069], [2.102, 2.037, 24.418], [5.597, 7.285, 24.413], [2.207, 8.542, 20.811], [5.829, 3.491, 20.627], [7.344, 6.138, 23.98], [7.473, 8.316, 18.513], [7.342, 4.883, 22.396], [7.467, 9.573, 20.151], [9.097, 8.725, 22.888], [0.351, 0.886, 23.992], [0.367, 2.86, 19.127], [9.569, 9.809, 15.57], [8.683, 6.58, 17.842], [7.353, 2.358, 22.598], [9.093, 7.287, 24.412], [5.651, 8.98, 20.815], [6.1, 0.696, 19.78], [2.095, 8.725, 22.888], [3.845, 7.608, 22.601], [2.028, 3.499, 20.809], [6.953, 5.363, 18.42], [2.096, 4.845, 24.362], [9.1, 2.038, 24.418], [0.438, 1.249, 17.049], [0.345, 6.139, 23.985], [1.887, 0.903, 14.637], [1.837, 10.094, 12.241], [6.525, 3.988, 15.853], [2.051, 6.646, 15.732], [2.93, 1.133, 16.813], [7.912, 2.476, 18.105], [3.859, 5.074, 19.261], [4.018, 8.059, 18.979], [8.204, 8.453, 14.351], [4.263, 2.931, 17.93], [0.764, 1.107, 20.429], [5.526, 8.252, 17.049], [8.463, 6.455, 13.169], [9.572, 3.163, 15.524], [2.065, 9.458, 16.628], [6.156, 1.278, 15.001], [10.201, 1.215, 14.338], [8.128, 4.566, 14.506]]}, "notes_on_the_results": {"known_limit": "Where our DFT code holds a lanthanide's 4f shell in the core, it uses pslibrary's PAW files with an added f projector. That projector was set by agreement with VASP, so a repeat in VASP isn't wholly independent. "}, "run_times": ["melt and quench of 2 cells with the learned potential PET-MAD, 64 runs (162 atoms): 2,104 to 6,999 s each on 4 vCPUs (AMD EPYC, Intel Xeon).", "r²SCAN relaxation in our DFT code, 127 runs (162 atoms): 196 to 1,359 s each on 16 vCPUs (AMD EPYC, Intel Xeon).", "HSE06 single point in our DFT code, 4 runs (162 atoms): 490 to 1,117 s each on 16 vCPUs (AMD EPYC, Intel Xeon)."]}